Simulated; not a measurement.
{"material": "amorphous Be₀.₇Hf₀.₃O₁.₃ on InGaAs₂", "family": "amorphous insulators on silicon, germanium and other cubic channels", "design": {"channel": "InGaAs2", "host": "Be", "guest": "Hf", "share": 0.3, "nitrogen": 0}, "what": "one cell of amorphous Be₀.₇Hf₀.₃O₁.₃", "formula": "Be38Hf16O70", "method": "Quenched from the melt with the learned potential PET-MAD, which also gave the vibrations, and relaxed with its cell in r²SCAN (our DFT code). The gap with vibrations is from one snapshot, so its difference from the gap at rest is noisy. A gap is at Γ. It passes over one filled level for every 20 anions, and up to as many empty ones that are spread over fewer than ten atoms. The optical permittivity is from r²SCAN in VASP.", "check_against_measurements": {"summary": "This method failed its check, against internal photoemission from one group on 12 channels and photoemission from seven groups on silicon. Between channels, a change in the insulator's conduction edge over the channel's valence edge was 0.68 eV off (root mean square), where 0.5 was allowed and predicting no change gives 0.70. A change of insulator was 0.69 eV off for electrons, against 0.64, and 0.87 for holes, against 0.92. Without silica, both were about twice as far off as predicting no change. Against internal photoemission, the conduction edges of insulators other than silica lay 0.5 eV too low on silicon, on average, and 0.5 eV too high on germanium. Barriers for holes were 0.7 eV too high on average, and Al₂O₃'s and HfO₂'s on silicon 0.9 to 2.3 eV too high. Nine of the alloy channels weren't compared, SiGe among them. The channel's gap, which the barrier for electrons subtracts, is unchecked, as are the density, the permittivity and the bonds.", "properties": {}}, "caveats": ["By our own rule, a cell is partly crystallised if its cations' strongest Bragg peak is over half a perfect crystal's. Glassy ones have 0.15 to 0.4 of it, and some lie between.", "The hybrid's gaps of these glasses can miss those of real films by about 2 eV either way. Silica's is 9.9 eV against a measured 8.9 (Afanas'ev and Stesmans, 2000)."], "quench_ps": 15.0, "partly_crystallised": false, "density_g_cm3": 5.725, "optical_permittivity_zz": 3.387, "gap_ev": {"r2scan": 5.231, "hse06": 6.115, "dielectric_dependent_pbe0": 7.328, "dielectric_dependent_pbe0_with_vibrations": 7.126}, "cations": {"Be": {"anions_around": 3.5, "median_bond_angstrom": 1.602}, "Hf": {"anions_around": 6.438, "median_bond_angstrom": 2.091}}, "largest_force_left_ev_angstrom": 0.033, "structure_from_learned_potential": {"lattice_angstrom": [[10.794, 0.0, 0.0], [0.0, 10.794, 0.0], [0.0, 0.0, 10.794]], "sites_fractional": [["Be", 0.449, 0.738, 0.3922], ["O", 0.8834, 0.1503, 0.1662], ["O", 0.3816, 0.2068, 0.4112], ["O", 0.4072, 0.5619, 0.9313], ["Be", 0.8419, 0.7038, 0.0451], ["Be", 0.8478, 0.5302, 0.363], ["O", 0.9939, 0.8535, 0.4955], ["Hf", 0.0974, 0.3732, 0.3213], ["Be", 0.283, 0.3406, 0.0614], ["Be", 0.2616, 0.4495, 0.6376], ["Be", 0.0901, 0.7304, 0.0176], ["O", 0.9818, 0.5165, 0.2782], ["O", 0.236, 0.8444, 0.5732], ["O", 0.9697, 0.4258, 0.0357], ["Hf", 0.0149, 0.0178, 0.0858], ["Be", 0.1011, 0.7762, 0.5794], ["Be", 0.1099, 0.8846, 0.8149], ["O", 0.0437, 0.3029, 0.7587], ["Be", 0.5353, 0.8731, 0.8112], ["Be", 0.7224, 0.3335, 0.3168], ["O", 0.0304, 0.7887, 0.7203], ["Hf", 0.058, 0.4485, 0.8706], ["O", 0.6231, 0.2326, 0.2895], ["O", 0.0017, 0.92, 0.2532], ["O", 0.2292, 0.3048, 0.191], ["Hf", 0.3037, 0.907, 0.9982], ["O", 0.1063, 0.0238, 0.7816], ["Hf", 0.2666, 0.65, 0.8347], ["O", 0.0771, 0.133, 0.5883], ["O", 0.6595, 0.418, 0.7681], ["Hf", 0.7066, 0.72, 0.487], ["O", 0.3731, 0.8364, 0.1594], ["O", 0.4663, 0.4214, 0.3382], ["Be", 0.0912, 0.2886, 0.613], ["O", 0.7256, 0.77, 0.1157], ["O", 0.2292, 0.316, 0.6138], ["O", 0.4362, 0.0658, 0.2091], ["O", 0.8551, 0.2995, 0.3656], ["O", 0.6021, 0.1299, 0.0597], ["Be", 0.8275, 0.4359, 0.0287], ["Be", 0.2208, 0.622, 0.4149], ["O", 0.3763, 0.6769, 0.6937], ["O", 0.8496, 0.743, 0.9016], ["Hf", 0.0263, 0.0298, 0.435], ["Be", 0.2877, 0.8987, 0.4518], ["Be", 0.4635, 0.1526, 0.0276], ["Hf", 0.6719, 0.2512, 0.6734], ["Be", 0.7277, 0.0098, 0.7421], ["Be", 0.5054, 0.6723, 0.9269], ["Hf", 0.6628, 0.613, 0.2022], ["O", 0.6003, 0.6194, 0.6024], ["O", 0.5736, 0.2904, 0.5236], ["Hf", 0.3972, 0.2529, 0.5919], ["O", 0.0768, 0.6433, 0.8989], ["O", 0.7623, 0.1465, 0.821], ["Be", 0.4054, 0.1275, 0.8038], ["O", 0.909, 0.5414, 0.7826], ["O", 0.2289, 0.4734, 0.3931], ["Be", 0.4479, 0.4771, 0.2124], ["Be", 0.8829, 0.3495, 0.5057], ["O", 0.4178, 0.2964, 0.0217], ["O", 0.8455, 0.0592, 0.3979], ["O", 0.4149, 0.8754, 0.3906], ["O", 0.4867, 0.2492, 0.7756], ["Be", 0.8602, 0.1706, 0.3061], ["Be", 0.776, 0.8667, 0.9178], ["O", 0.1936, 0.7148, 0.2986], ["Be", 0.2929, 0.7092, 0.1845], ["Be", 0.3748, 0.4857, 0.4287], ["O", 0.3954, 0.4567, 0.5848], ["O", 0.8279, 0.6855, 0.3442], ["O", 0.3955, 0.0613, 0.9317], ["O", 0.2382, 0.7032, 0.0363], ["Hf", 0.5529, 0.4138, 0.935], ["O", 0.6304, 0.0692, 0.6455], ["Hf", 0.7759, 0.1601, 0.0107], ["O", 0.8078, 0.7386, 0.6418], ["Be", 0.5743, 0.9514, 0.5919], ["Be", 0.3449, 0.8231, 0.6745], ["O", 0.0829, 0.1847, 0.3319], ["Hf", 0.271, 0.1356, 0.2724], ["Hf", 0.9511, 0.1344, 0.7554], ["O", 0.6634, 0.8987, 0.4843], ["O", 0.4785, 0.8882, 0.6784], ["Be", 0.2996, 0.5581, 0.0478], ["O", 0.988, 0.6961, 0.1209], ["Be", 0.5164, 0.2886, 0.3771], ["Be", 0.9551, 0.5463, 0.1335], ["O", 0.4629, 0.8054, 0.92], ["Be", 0.9631, 0.6876, 0.817], ["O", 0.3726, 0.6367, 0.4547], ["Be", 0.9101, 0.8464, 0.6479], ["O", 0.672, 0.9064, 0.8301], ["O", 0.5563, 0.4924, 0.1129], ["O", 0.2155, 0.4472, 0.9892], ["O", 0.7261, 0.4754, 0.3054], ["Be", 0.9995, 0.5267, 0.5294], ["O", 0.6664, 0.9822, 0.2469], ["O", 0.8139, 0.9612, 0.029], ["Be", 0.4473, 0.5988, 0.5938], ["O", 0.2541, 0.8396, 0.8165], ["O", 0.1997, 0.0445, 0.1111], ["O", 0.965, 0.1364, 0.9461], ["O", 0.8458, 0.2588, 0.6167], ["Be", 0.7228, 0.9844, 0.38], ["O", 0.2095, 0.9977, 0.3865], ["O", 0.5761, 0.698, 0.3426], ["O", 0.6267, 0.6056, 0.9004], ["Be", 0.1863, 0.0728, 0.6776], ["O", 0.0889, 0.8774, 0.9758], ["O", 0.0334, 0.3807, 0.5093], ["Be", 0.5872, 0.1089, 0.2117], ["O", 0.0869, 0.6417, 0.4992], ["Hf", 0.0125, 0.7453, 0.3162], ["O", 0.1851, 0.5175, 0.7336], ["O", 0.8102, 0.5633, 0.0871], ["Be", 0.7291, 0.9093, 0.1406], ["O", 0.8656, 0.9773, 0.6915], ["Hf", 0.7322, 0.5941, 0.7494], ["Be", 0.4309, 0.9248, 0.2548], ["O", 0.348, 0.5707, 0.1801], ["O", 0.8564, 0.5096, 0.5091], ["O", 0.7255, 0.3452, 0.9963], ["O", 0.3257, 0.102, 0.6847]]}, "structure_after_r2scan": {"lattice_angstrom": [[10.832, -0.091, 0.069], [-0.091, 10.851, -0.11], [0.069, -0.11, 10.659]], "sites_fractional": [["Be", 0.4466, 0.7398, 0.3908], ["O", 0.8823, 0.1488, 0.1679], ["O", 0.3833, 0.2119, 0.4107], ["O", 0.4063, 0.5601, 0.9275], ["Be", 0.842, 0.7032, 0.0454], ["Be", 0.8472, 0.5301, 0.3693], ["O", 0.9973, 0.8534, 0.496], ["Hf", 0.0925, 0.3729, 0.3206], ["Be", 0.2812, 0.3401, 0.0607], ["Be", 0.26, 0.4488, 0.6328], ["Be", 0.0902, 0.7302, 0.0184], ["O", 0.9809, 0.518, 0.2792], ["O", 0.2356, 0.8457, 0.5742], ["O", 0.9673, 0.4247, 0.036], ["Hf", 0.015, 0.0179, 0.087], ["Be", 0.1019, 0.7765, 0.581], ["Be", 0.1111, 0.8844, 0.8163], ["O", 0.0434, 0.3015, 0.7604], ["Be", 0.5356, 0.8712, 0.8114], ["Be", 0.7243, 0.3339, 0.3186], ["O", 0.0301, 0.7895, 0.7213], ["Hf", 0.0581, 0.4498, 0.8697], ["O", 0.6238, 0.2342, 0.2885], ["O", 0.0017, 0.9183, 0.2539], ["O", 0.2253, 0.3042, 0.1908], ["Hf", 0.3049, 0.9083, 0.0003], ["O", 0.1083, 0.0222, 0.7818], ["Hf", 0.2682, 0.6508, 0.8345], ["O", 0.0794, 0.1318, 0.589], ["O", 0.6665, 0.4164, 0.7655], ["Hf", 0.7016, 0.7258, 0.4879], ["O", 0.3703, 0.8372, 0.1613], ["O", 0.4654, 0.4231, 0.3345], ["Be", 0.0919, 0.2869, 0.6136], ["O", 0.7293, 0.7683, 0.1216], ["O", 0.2298, 0.3143, 0.6144], ["O", 0.4344, 0.0654, 0.2119], ["O", 0.8572, 0.3009, 0.3651], ["O", 0.6001, 0.1294, 0.0584], ["Be", 0.8258, 0.4335, 0.028], ["Be", 0.2189, 0.6216, 0.416], ["O", 0.3759, 0.6797, 0.6912], ["O", 0.8489, 0.7412, 0.9004], ["Hf", 0.0246, 0.0289, 0.4332], ["Be", 0.2869, 0.9018, 0.4528], ["Be", 0.4643, 0.1557, 0.0241], ["Hf", 0.6767, 0.249, 0.6713], ["Be", 0.7291, 0.0097, 0.7414], ["Be", 0.5056, 0.67, 0.9245], ["Hf", 0.6651, 0.61, 0.2047], ["O", 0.5992, 0.6201, 0.602], ["O", 0.5771, 0.2927, 0.5239], ["Hf", 0.3996, 0.2578, 0.5936], ["O", 0.077, 0.6443, 0.8979], ["O", 0.7652, 0.1448, 0.8209], ["Be", 0.4068, 0.1284, 0.8026], ["O", 0.9136, 0.542, 0.777], ["O", 0.2263, 0.4731, 0.3935], ["Be", 0.4464, 0.4784, 0.2083], ["Be", 0.8854, 0.3496, 0.508], ["O", 0.4165, 0.2968, 0.0231], ["O", 0.8437, 0.0598, 0.3994], ["O", 0.4149, 0.8772, 0.3934], ["O", 0.4894, 0.2521, 0.7796], ["Be", 0.8599, 0.1701, 0.3087], ["Be", 0.7761, 0.8646, 0.9142], ["O", 0.1925, 0.7139, 0.3002], ["Be", 0.2916, 0.7088, 0.184], ["Be", 0.372, 0.4864, 0.4255], ["O", 0.3952, 0.4585, 0.5827], ["O", 0.8279, 0.6829, 0.351], ["O", 0.3967, 0.0612, 0.9297], ["O", 0.237, 0.702, 0.0372], ["Hf", 0.5538, 0.4132, 0.9301], ["O", 0.6305, 0.0691, 0.6475], ["Hf", 0.7754, 0.159, 0.0124], ["O", 0.8096, 0.7385, 0.6386], ["Be", 0.5708, 0.9534, 0.5923], ["Be", 0.3434, 0.8247, 0.6753], ["O", 0.0809, 0.1834, 0.3324], ["Hf", 0.2705, 0.138, 0.2739], ["Hf", 0.9543, 0.1313, 0.7571], ["O", 0.6609, 0.9019, 0.484], ["O", 0.4766, 0.8902, 0.6798], ["Be", 0.2995, 0.5569, 0.0453], ["O", 0.987, 0.6951, 0.1215], ["Be", 0.5172, 0.2927, 0.3757], ["Be", 0.9531, 0.5462, 0.134], ["O", 0.4633, 0.8025, 0.9199], ["Be", 0.965, 0.687, 0.8163], ["O", 0.3709, 0.6373, 0.4527], ["Be", 0.9124, 0.8454, 0.6471], ["O", 0.6729, 0.9041, 0.8272], ["O", 0.5566, 0.4944, 0.1098], ["O", 0.2142, 0.4455, 0.989], ["O", 0.7266, 0.4746, 0.3085], ["Be", 0.9996, 0.5263, 0.5386], ["O", 0.6635, 0.9844, 0.2458], ["O", 0.8109, 0.9597, 0.0271], ["Be", 0.4472, 0.6004, 0.5917], ["O", 0.2543, 0.84, 0.8177], ["O", 0.1999, 0.0452, 0.1108], ["O", 0.9658, 0.1339, 0.9481], ["O", 0.8492, 0.2553, 0.6146], ["Be", 0.7196, 0.988, 0.3797], ["O", 0.2103, 0.9997, 0.3876], ["O", 0.5741, 0.6995, 0.3421], ["O", 0.626, 0.605, 0.8947], ["Be", 0.1885, 0.073, 0.677], ["O", 0.0882, 0.8758, 0.9776], ["O", 0.0351, 0.3802, 0.5126], ["Be", 0.5849, 0.1093, 0.2108], ["O", 0.0863, 0.641, 0.5032], ["Hf", 0.0122, 0.7431, 0.3182], ["O", 0.1861, 0.5172, 0.7319], ["O", 0.8098, 0.5624, 0.0843], ["Be", 0.7277, 0.9082, 0.1401], ["O", 0.8663, 0.9758, 0.6889], ["Hf", 0.7368, 0.5916, 0.744], ["Be", 0.4297, 0.9265, 0.257], ["O", 0.3481, 0.5716, 0.1785], ["O", 0.8575, 0.5046, 0.5152], ["O", 0.724, 0.3425, 0.9951], ["O", 0.3274, 0.1051, 0.6831]]}, "run_times": ["r²SCAN and HSE06 on the channel's crystal in our DFT code (8 atoms): 279 s on 16 vCPUs (AMD EPYC).", "melt, quench and vibrations of the glass with PET-MAD, 6 runs (124 atoms): 1,548 to 3,564 s each on 4 vCPUs (AMD EPYC, Intel Xeon).", "r²SCAN relaxation of the glass in our DFT code, 6 runs (124 atoms): 141 to 421 s each on 16 vCPUs (AMD EPYC, Intel Xeon).", "levels of the glass in our DFT code, once with HSE06 and twice with dielectric-dependent PBE0, 6 runs (124 atoms): 295 to 444 s each on 16 vCPUs (AMD EPYC).", "melt and quench of the insulator on the channel with PET-MAD, 10 runs (275 atoms): 703 to 1,201 s each on 16 vCPUs (AMD EPYC, Intel Xeon).", "r²SCAN relaxation of the stack in our DFT code, 10 runs (275 atoms): 259 to 824 s each on 16 vCPUs (AMD EPYC, Intel Xeon)."]}